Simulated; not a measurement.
{"formula": "Cd4TeSe2S", "space_group": "I-42m", "property": "point defect", "of": {"defect": "Se vacancy"}, "method": {"name": "HSE06 supercell at one k-point, with the atoms held where r²SCAN+rVV10 left them after a search in PBEsol, and corrected for its size", "program": "VASP 6.6.1, with our DFT code for the band gap and the permittivities, and pydefect 0.10.1 for the correction", "known_error": "Seven anion vacancies' levels were 0.5 eV from measured ones on average."}, "notes": ["Charges from +2 to 0 were calculated, in a supercell of 48 atoms whose images lie 11.5 Å apart. There, at one mean-value k-point, away from Γ, VASP relaxed seven defect structures with PBEsol, and then, with r²SCAN+rVV10, the best at each charge that the defect held. A relaxation stops, often at its first step in the second functional, once it is predicted to gain under 4 meV more in the first or 8 meV in the second, and that gain is counted. One that runs out of steps may have up to 50 meV left. The size correction (after Kumagai and Oba) uses a static permittivity of 10.0.", "The remaining notes are on the crystal's structure and ground state.", "Without spin–orbit coupling, a narrow gap in r²SCAN+rVV10 of a compound of Sb, Te, Hg or Tl can be too wide as well as too narrow.", "With spin–orbit coupling a gap in r²SCAN+rVV10 is usually too narrow, so it needn't be nearer the real one than the gap without."], "caution": "Some of these results are doubtful; see the notes after them.", "values": {"host_band_gap_eV": 1.56, "stable_charges": [2, 0], "further_charges_may_be_stable": true, "transition_levels": [{"charges": "+2/0", "above_valence_band_eV": 1.13, "below_conduction_band_eV": 0.43}]}, "structure": {"cell": {"a": 6.148, "c": 12.239}, "sites": [["Cd", "8i", 0.2318, 0.2318, 0.6266], ["Te", "2a", 0, 0, 0], ["Se", "4d", 0, 0.5, 0.25], ["S", "2b", 0, 0, 0.5]], "relaxed_in": "r²SCAN+rVV10", "starting_structure": "a calculated one from the Alexandria database"}, "ground_state": {"method": "r²SCAN+rVV10", "program": "our DFT code", "energy_above_hull_meV_per_atom": 11, "magnetic_order": "none"}, "notes_on_the_results": {"notes": ["VASP then ran HSE06 on three of the defect's structures and on the perfect cell, with the atoms held. Those are the states that were stable in r²SCAN or might become so, and the hybrid hasn't tested any other charge. The valence-band top is the perfect cell's highest level, moved by r²SCAN's step from its k-point to the true top, and the gap of 1.6 eV is HSE06's by our DFT code. These values leave out spin–orbit coupling, which narrows the ground state's gap by 0.12 eV.", "As the Fermi level rises through the gap, the defect's charge goes from +2 to 0. (+2/0) lies 1.13 eV above the valence-band top and 0.43 eV below the conduction-band bottom. It takes more than one electron at once (negative U), and there the charge +1 lies 0.36 eV higher by a hydrogen-like estimate. No negative state was found to be stable in the gap.", "Counting from the valence-band top, the study from r²SCAN+rVV10's energies, in the same gap, has (+2/0) at 0.86 eV.", "At a charge of +2, its 4 nearest Cd (at first 2.65 Å away) move about 0.65 Å outwards. At a charge of 0, its 4 nearest Cd (at first 2.65 Å away) move by up to 0.7 Å outwards and 0.7 Å inwards.", "No run was made at a negative charge, since the search stops where PBEsol shows no level of the defect's own for more electrons, so such a state isn't ruled out."]}, "run_times": {"this_property": ["Our DFT code, r²SCAN single point, 2 runs (8 atoms): 5 s (36 k-points) and 15 s (200 k-points) on 4 vCPUs (AMD EPYC).", "Our DFT code, r²SCAN single point with band energies, 2 runs (8 atoms, 36 k-points): 4 s (bands at 3 k-points) and 19 s (bands at 49 k-points) on 4 vCPUs.", "Our DFT code, HSE06 single point (8 atoms, 75 k-points): 49 s on 16 vCPUs (AMD EPYC).", "Our DFT code, r²SCAN single point with band energies (8 atoms, 75 k-points, bands at 4 k-points): 10 s on 4 vCPUs (AMD EPYC).", "Our DFT code, r²SCAN DFPT Γ-point phonons, permittivity and Born charges with their ground state (8 atoms, 5×5×5 k-mesh, 7×7×7 k-mesh for the density and further k-points of its own for the field's response): 66 s on 16 vCPUs (AMD EPYC).", "pydefect, finite-size charge corrections, 8 runs: 2 to 3 s each on 4 vCPUs, summing to 17 s.", "Its runs, timed or not, include those on the perfect crystal, and the semilocal search for the defect's structures."]}}